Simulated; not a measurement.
{"formula": "LiNiH3", "space_group": "Pm-3m", "property": "Seebeck coefficient against doping and temperature", "of": {"carriers": "holes"}, "method": {"name": "Boltzmann equation at a constant relaxation time, on r²SCAN's bands with spin–orbit coupling", "program": "The DFT code and BoltzTraP2 26.3.1", "known_error": "In our tests on six undoped semimetals at 300 K, it had the wrong sign in four, and missed the measured coefficients by 9 to 177 μV/K. In later tests with the DFT code on ScAs and WSi₂, whose bands overlap by over 1 eV, it had the right signs, and missed their small coefficients by up to 7 μV/K. Our only test on a doped crystal whose bands overlap by over 0.1 eV in r²SCAN was Cu₃SbSe₄, which is really a semiconductor, and there it missed measured coefficients by up to 340 μV/K."}, "notes": ["Each mass is that of one parabolic band with as many holes and the same conductivity or Seebeck coefficient. Those are of the holes alone, and count the undoped crystal's own among them. The Seebeck mass is null where no such band was found.", "While one sign of carrier conducts, the coefficient depends on how the relaxation time changes with energy, and not on its length. The second set of values has scattering in proportion to the density of states, which in doped crystals missed measurements by more, nearly always falling short, and sometimes had the wrong sign. Among undoped semimetals it had the measured sign in CoSi, NbP, NbAs, TaAs and ScAs, but on r²SCAN's bands not in Fe₂VAl.", "Doping only moves the Fermi level in the static crystal's bands, which is crude at 10²¹ per cm³. Phonon drag and polarons are left out, and whether the crystal can be so doped or so heated isn't calculated."], "caution": "Some of these results are doubtful; see the notes after them.", "values": {"net_doping_per_cm3": [1e+18, 1e+19, 1e+20, 1e+21], "seebeck_coefficient_microvolt_per_K": {"300 K": [-1, -1, -1, -3], "600 K": [-4, -4, -4, -4], "900 K": [-5, -5, -5, -6]}, "seebeck_coefficient_with_scattering_by_density_of_states_microvolt_per_K": {"300 K": [-4, -4, -4, -4], "600 K": [-8, -8, -8, -8], "900 K": [-12, -12, -12, -12]}, "conductivity_over_relaxation_time_1e18_per_ohm_m_s": {"300 K": [800, 800, 800, 790], "600 K": [800, 800, 800, 790], "900 K": [800, 800, 800, 790]}, "undoped_seebeck_coefficient_microvolt_per_K": {"300 K": -1, "600 K": -4, "900 K": -5}, "undoped_seebeck_coefficient_with_scattering_by_density_of_states_microvolt_per_K": {"300 K": -4, "600 K": -8, "900 K": -12}, "undoped_conductivity_over_relaxation_time_1e18_per_ohm_m_s": {"300 K": 800, "600 K": 800, "900 K": 800}, "undoped_carriers_of_each_sign_per_cm3": {"300 K": 1.1e+22, "600 K": 1.1e+22, "900 K": 1.1e+22}, "fermi_level_below_the_valence_band_top_eV": {"300 K": [4.81, 4.81, 4.81, 4.86], "600 K": [4.81, 4.81, 4.81, 4.86], "900 K": [4.81, 4.81, 4.81, 4.85]}, "conductivity_mass_in_electron_masses": {"300 K": [0.7, 0.7, 0.7, 0.71], "600 K": [0.7, 0.7, 0.7, 0.71], "900 K": [0.7, 0.7, 0.7, 0.72]}, "seebeck_mass_in_electron_masses": {"300 K": [null, null, null, null], "600 K": [0.37, 0.37, 0.37, 0.37], "900 K": [0.37, 0.37, 0.37, 0.37]}, "overlap_of_these_bands_eV": 6.69}, "structure": {"cell": {"a": 3.216}, "sites": [["Li", "1a", 0, 0, 0], ["Ni", "1b", 0.5, 0.5, 0.5], ["H", "3c", 0, 0.5, 0.5]], "relaxed_in": "r²SCAN", "starting_structure": "a calculated one from the Materials Cloud three-dimensional crystals database, as copied in the data set Massive Atomic Diversity"}, "ground_state": {"method": "r²SCAN", "program": "dft", "energy_above_hull_meV_per_atom": 0, "magnetic_order": "none"}, "notes_on_the_results": {"notes": ["The undoped crystal's own electrons and holes change the coefficient by 10 μV/K or more up to 10²¹ per cm³ at 300 K, up to 10²¹ at 600 K and up to 10²¹ at 900 K, and the second set's often at heavier doping and lower temperature too. Those values, of which some even have their sign reversed, hang on the overlap, and on giving electrons and holes the same relaxation time. r²SCAN can close a real gap. HSE06 gives these bands no gap.", "The bands have an overlap of 6.69 eV, against an overlap of 6.69 eV without spin–orbit coupling. A narrow gap or an overlap can change much with the method, and these results with it.", "Within 0.3 eV of their top, the valence bands have maxima at Γ (one valley).", "BoltzTraP2 interpolated the bands from 770 k-points that symmetry leaves distinct, and misses further points in and around the overlap by about 2 meV.", "If the real crystal has a gap, even HSE06 may leave it too narrow or closed, since the structure was relaxed without one, which can move the bonds that set it.", "The undoped values hang on the overlap, and the coefficient above all on the assumption that electrons and holes have the same relaxation time.", "No doping that was calculated gives the coefficient the carriers' own sign, so they have no power factor."]}, "run_times": {"this_property": ["r²SCAN+SOC single point with band energies (5 atoms, 1,458 k-points, bands at 55 k-points): 10 s on 4 vCPUs (AMD EPYC).", "r²SCAN+SOC single point with band energies, 3 runs (5 atoms, 1,458 k-points): from 7 s (bands at 266 k-points) to 7 s (bands at 241 k-points) on 16 vCPUs (AMD EPYC), summing to 21 s.", "BoltzTraP2, band interpolation and Boltzmann transport (5 atoms, 9 bands, 770 irreducible k-points): 66 s on 4 vCPUs (AMD EPYC).", "BoltzTraP2, band interpolation and search for valleys (5 atoms, 9 bands, 770 irreducible k-points): 53 s on 4 vCPUs (AMD EPYC).", "Together these used 14 vCPU-minutes."]}}